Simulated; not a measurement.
{"formula": "TlPuTe2", "space_group": "R-3m", "property": "band gap", "method": {"name": "HSE06, without phonons or spin–orbit coupling", "program": "dft", "known_error": "We have no test on such magnets, and in our tests on four magnetic dioxides of actinides HSE06 missed the measured gap by 0.3 eV on average."}, "notes": ["The least direct gap is taken within one spin.", "Spin–orbit coupling, which is left out, may narrow this gap.", "In our tests on 202 insulators with thallium, it took 0.15 eV off the gap in the median, and up to 1.0.", "HSE06's band edges were sought on its k-mesh, at points where the ground state's bands lie at or near their edges, and where its own levels pointed to a narrower gap. So a place that symmetry doesn't fix is usually taken from those bands, and is only rough.", "HSE06 with spin–orbit coupling isn't set up here for magnets.", "Coordinates of k are in the reciprocal axes of the conventional cell.", "The remaining notes are on the crystal's structure and ground state.", "A partly filled 5f shell has several states in r²SCAN, and a calculation can end in one that is up to 0.1 eV per atom above the lowest, with another gap and another ranking of the magnetic orders.", "r²SCAN+rVV10 can choose the wrong magnetic order, or give one to a crystal that really has none."], "caution": "Some of these results are doubtful; see the notes after them.", "structure": {"cell": {"a": 4.534, "c": 23.976}, "sites": [["Tl", "3a", 0, 0, 0], ["Pu", "3b", 0, 0, 0.5], ["Te", "6c", 0, 0, 0.2395]], "relaxed_in": "r²SCAN+rVV10", "starting_structure": "a calculated one, made by putting other elements into a structure from the Materials Project or the Crystallography Open Database and relaxing it with the learned potential PET-OMat"}, "values": {"band_gap_eV": 1.23, "gap_type": "between opposite spins", "valence_top_at": "zone-boundary point k = (0, 0, 1.5)", "conduction_bottom_at": "near k = (0.34, 0.32, 0.5)", "least_direct_gap_eV": 2.02, "least_direct_gap_at": "zone-boundary point k = (0.5, 0, 0.5)", "band_gap_with_spin_orbit_eV": null}, "ground_state": {"method": "r²SCAN+rVV10", "program": "dft", "energy_above_hull_meV_per_atom": 0, "band_gap_eV": 0.09, "band_gap_with_spin_orbit_eV": 0.0, "magnetic_order": "ferromagnetic", "kind_of_order_is_decided_in_this_method": false}, "notes_on_the_results": {"notes": ["The valence top is in the minority spin, and the conduction bottom in the other.", "HSE06's state is the lower of two that were found with the d or f orbitals filled differently, by 19 meV per atom.", "The remaining notes are on the crystal's structure and ground state.", "The ground state's moments on plutonium are the spins alone, without the orbital moments that spin–orbit coupling brings. The real moments on plutonium, and their order, may be quite different, or they may vanish.", "The gap depends on the magnetic order: on the k-points of the final runs in r²SCAN+rVV10, an order with opposed spins at +2.4 meV per Pu has a gap about 0.4 eV wider than the given order's.", "A distortion to a lower symmetry strains the crystal by up to 1.1%, which is averaged out in the structure that is given."]}, "run_times": {"this_property": ["HSE06 single point with band energies, 2 runs (4 atoms, 64 k-points, bands at 8 k-points, spin-polarised): 2.1 to 8.1 min each on 16 vCPUs.", "PBEsol+U single point, 2 runs (4 atoms, 24 k-points, spin-polarised): 10 to 24 s each on 4 vCPUs (Intel Xeon).", "PBEsol+U search for the lowest filling of the orbitals (4 atoms, 24 k-points, spin-polarised, light settings): 78 s on 4 vCPUs (Intel Xeon).", "Together these used 2.8 vCPU-hours."]}}